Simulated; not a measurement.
{"formula": "Zr6RuIn2", "space_group": "P-62m", "property": "Mössbauer parameters", "of": {"nucleus": "99Ru"}, "method": {"name": "r²SCAN", "program": "dft", "known_error": "In our tests its isomer shifts missed 11 measured ones by 0.06 mm/s on average, of a range of 1.9."}, "notes": ["The parameters are for atoms at rest. Velocities are for the γ ray of 89.4 keV. The coupling is eQVzz, for the excited level's tabulated quadrupole moment Q of +231 mb (Stone, IAEA, INDC(NDS)-0833, 2021).", "The hyperfine field rests on the calculated magnetic order, leaves out its orbital and dipolar parts, which can be as large, and isn't given as a value. In our tests on two oxides, with parallel spins, it was 0.9 and 2.9 times the measured one.", "The isomer shift is against Ru metal, from the density at the nucleus by a straight line that is fitted to the measured shifts of 11 sites. Four of those are complex ions, which we calculated in salts of our own choice. We haven't compared this nucleus's calculated couplings with measured ones.", "Spin–orbit coupling is left out, which can move the gradients at and beside In. In our tests it moved some heavy elements' by next to nothing, and Bi's in Bi₂Se₃ by over half."], "caution": "Some of these results are doubtful; see the notes after them.", "structure": {"cell": {"a": 8.195, "c": 3.398}, "sites": [["Zr", "3f", 0.391, 0, 0], ["Zr", "3g", 0.7495, 0, 0.5], ["Ru", "1a", 0, 0, 0], ["In", "2d", "1/3", "2/3", 0.5]], "relaxed_in": "r²SCAN", "starting_structure": "a calculated one from the Alexandria database"}, "values": {"sites": {"Ru": {"isomer_shift_mm_per_s": 0.22, "quadrupole_coupling_mm_per_s": 1.26, "Vzz_1e21_V_per_m2": 16.2, "asymmetry": 0, "Vzz_axis": "along c", "contact_hyperfine_field_T": null}}}, "ground_state": {"method": "r²SCAN", "program": "dft", "energy_above_hull_meV_per_atom": 47, "magnetic_order": "ferromagnetic", "kind_of_order_is_decided_in_this_method": false}, "notes_on_the_results": {"notes": ["The run for the nuclei lost most of the crystal's weak moments, so its values aren't those of the magnetic state.", "At Ru the calculation gives a contact hyperfine field of zero.", "By Löwdin's projections, Ru's d orbitals hold 7.40 electrons, and dxy + dx²−y² − (dxz + dyz)/2 − dz² is 0.00, with z along the axis of Vzz. These counts move charge from anions to cations, so they compare only between sites with like neighbours, and to about 0.03 electron. A positive imbalance makes Vzz more positive, but uneven p orbitals, which aren't counted, often outweigh it.", "The remaining notes are on the crystal's structure and ground state.", "The magnetic order is undecided, since the lowest states are too close to rank with confidence. DFT often gives a metal weak moments that the real one lacks, so this one's may not be real."]}, "run_times": {"this_property": ["r²SCAN single point with electric field gradients, 2 runs (9 atoms, spin-polarised): 87 s (1,216 k-points) and 2.8 min (2,400 k-points) on 16 vCPUs (AMD EPYC).", "r²SCAN single point (9 atoms, 540 k-points, spin-polarised): 2.8 min on 4 vCPUs (Intel Xeon).", "Together these used 79 vCPU-minutes."]}}